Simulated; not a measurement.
{"formula": "ZnS", "space_group": "P3m1", "property": "band gap", "method": {"name": "HSE06, without phonons or spin–orbit coupling, but for the values that name the coupling", "program": "dft", "known_error": "In our tests on 150 semiconductors to which it gave 1 to 4 eV, HSE06 missed the measured gap by 0.3 eV on average, and was up to about 1 eV too narrow in ionic ones."}, "values": {"band_gap_eV": 3.39, "gap_type": "direct", "valence_top_at": "Γ", "conduction_bottom_at": "Γ", "least_direct_gap_eV": 3.39, "band_gap_with_spin_orbit_eV": 3.37}, "measured": ["Measured on ZnS (zinc blende, F-43m): band gap 3.68 eV (direct, bulk).", "Measured on ZnS (zincblende, F-43m): band gap 3.68 eV (300 K).", "Measured on ZnS (phase not stated): band gap 3.8 eV (298 K).", "Measured on ZnS (zincblende, F-43m): band gap 3.8 eV (direct).", "Measured on ZnS (F-43m): band gap 3.7 eV (295 K, optical transmission)."], "structure": {"cell": {"a": 3.81, "c": 43.599}, "sites": [["Zn", "1a", 0, 0, 0], ["Zn", "1a", 0, 0, 0.1429], ["Zn", "1a", 0, 0, 0.2859], ["Zn", "1a", 0, 0, 0.5001], ["Zn", "1a", 0, 0, 0.7143], ["Zn", "1b", "1/3", "2/3", 0.2144], ["Zn", "1b", "1/3", "2/3", 0.4286], ["Zn", "1b", "1/3", "2/3", 0.5716], ["Zn", "1b", "1/3", "2/3", 0.7857], ["Zn", "1b", "1/3", "2/3", 0.9287], ["Zn", "1c", "2/3", "1/3", 0.0715], ["Zn", "1c", "2/3", "1/3", 0.3573], ["Zn", "1c", "2/3", "1/3", 0.643], ["Zn", "1c", "2/3", "1/3", 0.8572], ["S", "1a", 0, 0, 0.0894], ["S", "1a", 0, 0, 0.2324], ["S", "1a", 0, 0, 0.4465], ["S", "1a", 0, 0, 0.6608], ["S", "1a", 0, 0, 0.9465], ["S", "1b", "1/3", "2/3", 0.1608], ["S", "1b", "1/3", "2/3", 0.3751], ["S", "1b", "1/3", "2/3", 0.5181], ["S", "1b", "1/3", "2/3", 0.7322], ["S", "1b", "1/3", "2/3", 0.8751], ["S", "1c", "2/3", "1/3", 0.0179], ["S", "1c", "2/3", "1/3", 0.3037], ["S", "1c", "2/3", "1/3", 0.5894], ["S", "1c", "2/3", "1/3", 0.8036]], "relaxed_in": "r²SCAN", "starting_structure": "a calculated one from the Materials Project"}, "ground_state": {"method": "r²SCAN", "program": "dft", "energy_above_hull_meV_per_atom": 0, "band_gap_eV": 2.72, "magnetic_order": "none"}, "notes_on_the_results": {"notes": ["The gap with spin–orbit coupling is HSE06's, less the 0.02 eV that the coupling takes from the gap in r²SCAN on this structure."]}, "run_times": {"this_property": ["HSE06 single point with band energies (28 atoms, 36 k-points, bands at 1 k-point): 83 s on 16 vCPUs (AMD EPYC).", "r²SCAN+SOC single point with band energies (28 atoms, 36 k-points, with a search for the band edges over many further k-points): 1.7 min on 16 vCPUs (AMD EPYC).", "Together these used 49 vCPU-minutes.", "Of these, the runs added for a study of the band edges with spin–orbit coupling (methods run: r²SCAN+SOC) used 27 vCPU-minutes.", "A calculation may also rest on runs that weren't added for it."]}}